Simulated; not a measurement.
{"formula": "C11H13NO3", "space_group": "P-1", "property": "spin–orbit splittings at the band edges", "method": {"name": "r²SCAN with spin–orbit coupling", "program": "dft", "known_error": "In our tests on 11 semiconductors with no atom heavier than tellurium, r²SCAN's split-off energies were typically 5% under the measured ones (in Carrier and Wei, arXiv:cond-mat/0403409), while its gaps are usually too narrow, and its spin splittings have had only one test against measurement (Sakano et al., arXiv:1205.3005)."}, "notes": ["The bands, and so the gap, were made self-consistent with spin–orbit coupling, with no atom moved.", "The crystal has an inversion, which with time reversal keeps every level twofold, so no band's spins are split.", "Coordinates of k are in the reciprocal axes of the conventional cell.", "The remaining notes are on the crystal's structure and ground state.", "In a crystal of molecules, the gap in r²SCAN+rVV10 was typically 35 to 45% narrower than by G₀W₀ in our tests."], "structure": {"cell": {"a": 5.588, "b": 8.501, "c": 10.38, "alpha": 92.44, "beta": 101.37, "gamma": 93.99}, "sites": [["C", "2i", 0.0457, 0.2506, 0.4281], ["C", "2i", 0.1072, 0.4737, 0.8064], ["C", "2i", 0.1973, 0.9599, 0.7265], ["C", "2i", 0.2137, 0.0372, 0.8499], ["C", "2i", 0.2801, 0.3544, 0.4507], ["C", "2i", 0.3465, 0.5713, 0.8173], ["C", "2i", 0.3798, -0.0058, 0.6544], ["C", "2i", 0.405, 0.8223, 0.1704], ["C", "2i", 0.4114, 0.1457, 0.9008], ["C", "2i", 0.4236, 0.2289, 0.0308], ["C", "2i", 0.4234, 0.8978, 0.2932], ["H", "2i", 0.0421, 0.4496, 0.1956], ["H", "2i", 0.069, 0.396, 0.7169], ["H", "2i", 0.0727, 0.012, 0.9061], ["H", "2i", 0.1273, 0.1595, 0.2588], ["H", "2i", 0.1135, 0.4015, 0.8912], ["H", "2i", 0.2365, 0.4771, 0.4599], ["H", "2i", 0.2501, 0.7399, 0.1293], ["H", "2i", 0.2825, 0.8714, 0.3492], ["H", "2i", 0.3436, 0.6502, 0.7369], ["H", "2i", 0.3843, 0.3394, 0.3735], ["H", "2i", 0.3663, 0.9346, 0.5592], ["H", "2i", 0.393, 0.3265, 0.5441], ["H", "2i", 0.5016, 0.4987, 0.8211], ["O", "2i", 0.0981, 0.7403, 0.4967], ["O", "2i", 0.2745, 0.2078, 0.101], ["O", "2i", 0.3825, 0.6659, 0.9396], ["N", "2i", 0.0051, 0.1487, 0.3192]], "relaxed_in": "r²SCAN+rVV10", "starting_structure": "a measured one from the Crystallography Open Database"}, "values": {"r²SCAN_gap_without_the_coupling_eV": 3.2, "r²SCAN_gap_with_the_coupling_eV": 3.2, "valence_top_at": "near k = (0.48, 0.35, −0.31)", "conduction_bottom_at": "near k = (0.5, 0.25, −0.42)", "valence_spin_splitting_meV": 0, "valence_spin_splitting_coefficient_α_eV_Å": 0, "conduction_spin_splitting_meV": 0, "conduction_spin_splitting_coefficient_α_eV_Å": 0}, "ground_state": {"method": "r²SCAN+rVV10", "program": "dft", "energy_above_hull_meV_per_atom": 147, "magnetic_order": "none"}, "notes_on_the_results": {"notes": ["Without the coupling, neither edge is a threefold level that lies clear of the other bands, so no split-off energy is given.", "The remaining notes are on the crystal's structure and ground state.", "Its volume ends 6% smaller than in the measured structure from which it began. The calculation leaves out thermal and zero-point expansion."]}, "run_times": {"this_property": ["r²SCAN single point, 2 runs (56 atoms): 10 s (24 k-points) and 30 s (84 k-points) on 16 vCPUs (Intel Xeon).", "r²SCAN single point with band energies, 3 runs (56 atoms, 24 k-points): from 9 s (bands at 15 k-points) to 23 s (bands at 38 k-points) on 16 vCPUs (Intel Xeon), summing to 51 s.", "r²SCAN+SOC single point with band energies (56 atoms, 24 k-points, with a search for the band edges over many further k-points): 52 s on 16 vCPUs (Intel Xeon).", "Together these used 38 vCPU-minutes."]}}